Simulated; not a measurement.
{"formula": "HfCuGa", "space_group": "P6_3mc", "property": "orbital make-up of the electronic states", "method": {"name": "r²SCAN, with Löwdin's projections of the states", "program": "our DFT code", "known_error": "In our tests on 61 crystals, our DFT code and VASP agreed within 0.05 eV on a centre and 1 point on a share nine times in ten, but another choice of orbitals often changes a share by 10 to 60% of itself, and typically moves a centre by 0.1 eV, or by 0.3 for an early metal's d and 0.7 for a metal's p."}, "notes": ["Our DFT code projects the states on free atoms' orbitals, made orthogonal by Löwdin's method, and our own script averages over energy, so counts and shares are approximate.", "A shell's centre is the mean energy of the middle 80% of its filled states, over all its element's atoms, and its marks are the means around their 10% and 90% points. Its count includes its share of the bonds, so a formally empty shell has one too.", "Energies are from the Fermi level, and states are counted down to −12 eV, or −17 for Hf 5d, Ga 4s and Ga 4p. A shell may have gaps between its marks, so its centre is a mean and needn't be a level. Weight in a distant band can pull a mark far out, and the centre too.", "Densities of states are of both spins, and are converged to about 5%, except beside narrow peaks and in dips. Those at the Fermi level are averaged over about 0.1 eV, so beside a steep edge they take in its tail.", "The rest of the states lies in shells that aren't named, such as most elements' outer s, or in no orbital, as between the atoms. Most metals' empty p shells aren't projected on, so their neighbours' counts and shares take in part of that weight.", "These states are calculated without spin–orbit coupling, which would split Hf 5d."], "structure": {"cell": {"a": 4.157, "c": 6.454}, "sites": [["Hf", "2a", 0, 0, 0], ["Cu", "2b", "1/3", "2/3", 0.1909], ["Ga", "2b", "1/3", "2/3", 0.7729]], "relaxed_in": "r²SCAN", "starting_structure": "a calculated one from the Alexandria database"}, "values": {"filled_shells": {"Hf 5d": {"electrons_per_atom": 3.1, "centre_eV": -2.46, "lower_mark_eV": -6.3, "upper_mark_eV": -0.6}, "Cu 3d": {"electrons_per_atom": 9.6, "centre_eV": -3.68, "lower_mark_eV": -4.4, "upper_mark_eV": -2.7}, "Ga 4s": {"electrons_per_atom": 1.2, "centre_eV": -7.06, "lower_mark_eV": -8.9, "upper_mark_eV": -2.9}, "Ga 4p": {"electrons_per_atom": 2.8, "centre_eV": -2.78, "lower_mark_eV": -5.9, "upper_mark_eV": -0.8}}, "states_at_the_fermi_level_per_eV_per_atom": 0.19, "mean_states_per_eV_per_atom_in_ranges_from_the_fermi_level": {"−1.5 to 0 eV": 0.59, "−0.3 to 0 eV": 0.14, "0 to 0.3 eV": 0.27, "0 to 1.5 eV": 0.34}, "shares_at_the_fermi_level_percent": {"Hf 5d": 63, "Ga 4p": 19, "Cu 3d": 13, "the rest": 5}, "states_at_the_fermi_level_per_eV_per_atom_of_its_element": {"Hf 5d": 0.36, "Cu 3d": 0.075, "Ga 4s": 0.002, "Ga 4p": 0.11}}, "ground_state": {"method": "r²SCAN", "program": "our DFT code", "energy_above_hull_meV_per_atom": 0, "magnetic_order": "none"}, "notes_on_the_results": {"notes": ["Within 1.5 eV of the Fermi level the density of states, per eV and atom and averaged over about 0.1 eV, is highest (1.02) at −0.70 eV. It stays above half of that from −1.48 to −0.48 eV. Within 1.5 eV of the Fermi level it is lowest (0.12) at −0.25 eV."]}, "run_times": {"this_property": ["Our DFT code, r²SCAN single point with density of states (6 atoms, 600 k-points, 3,240-point k-mesh for the density of states): 48 s on 4 vCPUs (AMD EPYC)."]}}